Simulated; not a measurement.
{"formula": "SrCe2Se2F4", "space_group": "I4/mmm", "property": "relaxed structure and formation energy", "method": {"name": "r²SCAN", "program": "dft", "known_error": "On oxides and halides in our tests, it missed measured formation enthalpies by 0.07 eV per atom and volumes by 1% on average. Its competing phases and elements may have used any of our builds. Put on one zero, their energies agreed within 0.13 meV per atom in nine of ten, but about one magnetic run in fifty ended in another state."}, "notes": ["A learned potential took the relaxation's first steps, and DFT finished it. No distortion of lower symmetry was looked for, except any that an order of spins or orbitals brings, so the crystal may be unstable against one.", "The hull is built from a list of measured and predicted phases of these elements, in the same method. Most of those were relaxed by a learned potential and then loosely by DFT, which in a few left the potential's cell as it was.", "The formation energy is relative to fcc Sr (ferromagnetic in r²SCAN, unlike the real metal; the moments lower that metal by about 8 meV per Sr atom), fcc Ce, trigonal Se and F₂ molecules.", "Our list of phases has no other structure of this formula, so none was compared.", "r²SCAN leaves the 4f electron of trivalent Ce at the Fermi level, which can make an insulator a metal. A partly filled 4f shell has several states in r²SCAN, and a calculation can end in one that is up to 0.1 eV per atom above the lowest.", "Beside the open 4f shell of trivalent Ce, Eu or Yb, the gap in r²SCAN usually opens at the 4f levels, and was 4 to 8 times too narrow in our tests on five oxides.", "r²SCAN can choose the wrong magnetic order, or give one to a crystal that really has none.", "The moment on Ce is the spin alone, without the orbital moment, which opposes the spin and is usually larger."], "caution": "Some of these results are doubtful; see the notes after them.", "structure": {"cell": {"a": 4.091, "c": 20.175}, "sites": [["Sr", "2a", 0, 0, 0], ["Ce", "4e", 0, 0, 0.3501], ["Se", "4e", 0, 0, 0.1969], ["F", "8g", 0, 0.5, 0.0706]], "relaxed_in": "r²SCAN", "before_relaxation": {"source": "a calculated one, made by putting other elements into a structure from the Materials Project or the Crystallography Open Database and relaxing it with the learned potential PET-OMat", "space_group": "I4/mmm", "cell": {"a": 4.096, "c": 20.387}, "sites": [["Sr", "2a", 0, 0, 0], ["Ce", "4e", 0, 0, 0.3492], ["Se", "4e", 0, 0, 0.1984], ["F", "8g", 0, 0.5, 0.0716]]}}, "values": {"formation_energy_eV_per_atom": -3.568, "energy_above_hull_meV_per_atom": 12, "cohesive_energy_eV_per_atom": 5.6, "band_gap_eV": 0.75, "gap_is_direct": true, "least_direct_gap_eV": 0.75, "density_g_per_cm3": 5.92, "volume_Å3_per_atom": 18.75, "magnetic_order": "antiferromagnetic", "kind_of_order_is_decided_in_this_method": false, "net_moment_μB_per_formula_unit": 0.0, "dimensions_of_bonding": 3, "is_polar": false, "nearest_neighbours_Å": {"Sr–F": 2.49, "Ce–F": 2.6, "Ce–Se": 3.04}, "neighbours": {"Sr": "8 F at 2.49 Å [SrF₈ cube]", "Ce": "4 F at 2.60 Å and 5 Se (4 at 3.04 and 1 at 3.09 Å)", "Se": "5 Ce (4 at 3.04 and 1 at 3.09 Å)", "F": "2 Sr at 2.49 Å and 2 Ce at 2.60 Å"}, "lowest_mixture_of_other_formulas": [{"formula": "Ce2SeF4", "space_group": "R-3m", "share_of_atoms": 0.778, "formation_energy_eV_per_atom": -3.923, "structure_is_from": "the Materials Project"}, {"formula": "SrSe", "space_group": "Fm-3m", "share_of_atoms": 0.222, "formation_energy_eV_per_atom": -2.376, "structure_is_from": "the Materials Project"}], "energy_above_that_mixture_meV_per_atom": 12}, "notes_on_the_results": {"notes": ["Through its 8 F, Sr shares edges with 4 Sr and 8 Ce. Through its 5 Se and 4 F, Ce shares faces with 4 Ce, edges with 4 Sr and 4 Ce, and corners with 4 Ce.", "The magnetic order is undecided, since the lowest states are too close to rank with confidence.", "The gap depends on the order: in r²SCAN and on the same k-points, another state, with a net moment of 2.0 μB per formula unit, has a gap that is 0.10 eV narrower.", "The band gap is direct, at the zone-boundary point k = (0, 0, 1). Here k is in the reciprocal axes of the conventional cell."]}, "run_times": {"relaxation_and_ground_state": ["r²SCAN single point, 14 runs (spin-polarised): from 31 s (9 atoms, 72 k-points, light settings) to 5.5 min (9 atoms, 243 k-points) on 4 vCPUs (Intel Xeon), summing to 25 min.", "r²SCAN single point, 10 runs (18 atoms, spin-polarised): from 13 s (100 k-points, light settings) to 5.0 min (128 k-points) on 16 vCPUs, summing to 13 min.", "r²SCAN relaxation, 5 runs (spin-polarised): from 43 s (9 atoms, 100 k-points, 8 steps) to 3.5 min (18 atoms, 128 k-points, 4 steps) on 16 vCPUs, summing to 8.8 min.", "r²SCAN single point (9 atoms, 243 k-points, light settings): 13 s on 4 vCPUs (Intel Xeon).", "r²SCAN single point with band energies (9 atoms, 243 k-points, bands at 153 k-points, spin-polarised): 2.4 min on 16 vCPUs (Intel Xeon).", "r²SCAN single point with band energies (9 atoms, 243 k-points, bands at 16 k-points, spin-polarised): 5.1 min on 4 vCPUs (Intel Xeon).", "Together these used 8.3 vCPU-hours."]}}